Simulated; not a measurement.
{"formula": "MgAl4O7", "space_group": "C2/c", "property": "relaxed structure and formation energy", "method": {"name": "r²SCAN", "program": "dft", "known_error": "On oxides and halides in our tests, it missed measured formation enthalpies by 0.07 eV per atom and volumes by 1% on average. Its competing phases and elements may have used any of our builds. Put on one zero, their energies agreed within 0.13 meV per atom in nine of ten, but about one magnetic run in fifty ended in another state."}, "notes": ["A learned potential took the relaxation's first steps, and DFT finished it. No distortion of lower symmetry was looked for, except any that an order of spins or orbitals brings, so the crystal may be unstable against one.", "The hull is built from a list of measured and predicted phases of these elements, in the same method. Most of those were relaxed by a learned potential and then loosely by DFT, which in a few left the potential's cell as it was.", "A label such as Al1 counts that element's sites, in the structure's order.", "The formation energy is relative to hcp Mg, fcc Al and O₂ molecules.", "Our list of phases has no other structure of this formula, so none was compared.", "The gap in r²SCAN is typically 20 to 30% too narrow, by our tests."], "structure": {"cell": {"a": 12.331, "b": 8.648, "c": 5.273, "beta": 105.94}, "sites": [["Mg", "4e", 0, 0.2132, 0.25], ["Al", "8f", 0.1203, 0.4377, 0.7106], ["Al", "8f", 0.1509, 0.0832, 0.8284], ["O", "4e", 0, 0.4599, 0.25], ["O", "8f", 0.1067, 0.2442, 0.6259], ["O", "8f", 0.1078, 0.0786, 0.12], ["O", "8f", 0.1988, 0.4428, 0.0522]], "relaxed_in": "r²SCAN", "before_relaxation": {"source": "a guess, made by putting other elements into another crystal's structure, and relaxing or resizing it with learned potentials", "space_group": "C2/c", "cell": {"a": 12.39, "b": 8.634, "c": 5.27, "beta": 106.17}, "sites": [["Mg", "4e", 0, 0.2121, 0.25], ["Al", "8f", 0.1196, 0.4375, 0.7082], ["Al", "8f", 0.1516, 0.083, 0.8303], ["O", "4e", 0, 0.4596, 0.25], ["O", "8f", 0.1063, 0.2435, 0.6259], ["O", "8f", 0.1083, 0.0789, 0.121], ["O", "8f", 0.1983, 0.4427, 0.0507]]}}, "values": {"formation_energy_eV_per_atom": -3.223, "energy_above_hull_meV_per_atom": 54, "cohesive_energy_eV_per_atom": 6.22, "band_gap_eV": 5.12, "gap_is_direct": true, "least_direct_gap_eV": 5.12, "density_g_per_cm3": 3.0, "volume_Å3_per_atom": 11.26, "magnetic_order": "none", "dimensions_of_bonding": 3, "is_polar": false, "nearest_neighbours_Å": {"Al–O": 1.73, "Mg–O": 2.02}, "neighbours": {"Mg": "5 O (2 at 2.02, 2 at 2.07 and 1 at 2.13 Å) [MgO₅ trigonal bipyramid]", "Al1": "5 O (4 at 1.73 to 1.80 and 1 at 2.48 Å)", "Al2": "4 O at 1.75 to 1.80 Å [AlO₄ tetrahedron, angles 103 to 116°]", "O1": "4 Al (2 at 1.79 and 2 at 2.48 Å, the nearest two 121° apart) and 1 Mg at 2.13 Å", "O2 and O3": "2 Al at 1.73 to 1.77 Å (117 to 128° apart) and 1 Mg at 2.02 to 2.07 Å", "O4": "3 Al (1 at 1.77 and 2 at 1.80 Å)"}, "shortest_distances_of_other_pairs_Å": {"Al–Al": 2.85, "Mg–Al": 3.13}, "lowest_mixture_of_other_formulas": [{"formula": "MgAl2O4", "space_group": "Fd-3m", "share_of_atoms": 0.583, "formation_energy_eV_per_atom": -3.254, "structure_is_from": "the Materials Project"}, {"formula": "Al2O3", "space_group": "R-3c", "share_of_atoms": 0.417, "formation_energy_eV_per_atom": -3.308, "structure_is_from": "the Materials Project"}], "energy_above_that_mixture_meV_per_atom": 54}, "measured": ["Measured on MgAl4O7 (spinel, Fd-3m): density 3.63 g/cm³ (synthetic, alumina-rich)."], "notes_on_the_results": {"notes": ["Through its 5 O, Mg shares edges with 2 Al, and corners with 8 Al. Through its 5 O, Al1 shares edges with 1 Mg and 3 Al, and corners with 1 Mg and 5 Al (Al–O–Al 121 to 171°). Through its 4 O, Al2 shares corners with 3 Mg and 5 Al (Al–O–Al 117 to 128°).", "The relaxed crystal is itself among the listed phases, one built by analogy with a form of CaAl₄O₇.", "No moments survive from a start with parallel spins.", "The band gap is direct, at Γ."]}, "run_times": {"relaxation_and_ground_state": ["The learned potential PET-MAD, first guess at the structure, which DFT may not use (24 atoms): 15 s on 4 vCPUs (Intel Xeon).", "r²SCAN single point (24 atoms, 36 k-points, spin-polarised): 14 s on 4 vCPUs (AMD EPYC).", "r²SCAN single point (24 atoms, 147 k-points): 6 s on 16 vCPUs (AMD EPYC).", "r²SCAN relaxation (24 atoms, 36 k-points, 5 steps): 7 s on 16 vCPUs (AMD EPYC).", "r²SCAN single point with band energies (24 atoms, 36 k-points, bands at 77 k-points): 8 s on 16 vCPUs (AMD EPYC).", "r²SCAN single point with band energies (24 atoms, 36 k-points, bands at 5 k-points): 7 s on 4 vCPUs (AMD EPYC).", "Together these used 8.0 vCPU-minutes."]}}